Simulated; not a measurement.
{"formula": "La5Zn2Sn", "space_group": "I4/mcm", "property": "magnetic ground state among collinear orders", "method": {"name": "r²SCAN", "program": "dft", "known_error": "On metals with no moment on V to Ni or in an f shell in our tests, it told rightly whether a magnet has a net moment or is an antiferromagnet in 4 of 7, gave moments to 7 of 18 that have no magnetic order, and made weak magnets' moments several times too large."}, "notes": ["The moments are spins alone, and a site's is that within a sphere whose radius is about 0.4 of its atom's shortest bond.", "A label such as La1 counts that element's sites, in the structure's order.", "The values with spin–orbit coupling rest on a further run, with no atom moved and the spins started along c. All the others leave it out.", "The polarisation is averaged over about 0.1 eV.", "This is the lowest state found from 13 collinear starts.", "r²SCAN can give a metal moments that are too large, or that the real one lacks, and can choose the wrong order."], "caution": "Some of these results are doubtful; see the notes after them.", "structure": {"cell": {"a": 8.633, "c": 13.302}, "sites": [["La", "4c", 0, 0, 0], ["La", "16l", 0.1572, 0.6572, 0.3547], ["Zn", "8h", 0.1377, 0.6377, 0], ["Sn", "4a", 0, 0, 0.25]], "relaxed_in": "r²SCAN", "starting_structure": "a measured one from the Crystallography Open Database"}, "values": {"magnetic_order": "ferromagnetic", "kind_of_order_is_decided_in_this_method": true, "net_moment_μB_per_formula_unit": 0.87, "magnetisation_T": 0.041, "site_moments_μB": {"La1": 0.23, "Zn": 0.09}, "spin_polarisation_at_fermi_level_percent": 2, "with_spin_orbit": {"sizes_of_spin_moments_μB": {"La": {"from": 0.02, "to": 0.22}}, "net_spin_moment_μB_per_formula_unit": 0.84}, "without_it_on_the_same_k_points": {"sizes_of_spin_moments_μB": {"La": 0.0}, "net_spin_moment_μB_per_formula_unit": 0.0}}, "ground_state": {"method": "r²SCAN", "program": "dft", "energy_above_hull_meV_per_atom": 11}, "notes_on_the_results": {"notes": ["Its cell's c ends 7% shorter than in the measured structure from which it began, which is beyond the usual error.", "Spin–orbit coupling takes the ground state's density of states at the Fermi level from 0.73 to 0.34 per eV per atom. So large a change may come from a sharp peak, and is then unreliable."]}}